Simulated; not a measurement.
{"formula": "Cu5Ge2", "space_group": "R-3m", "property": "orbital make-up of the electronic states", "method": {"name": "r²SCAN, with Löwdin's projections of the states", "program": "our DFT code", "known_error": "In our tests on 61 crystals, our DFT code and VASP agreed within 0.05 eV on a centre and 1 point on a share nine times in ten, but another choice of orbitals often changes a share by 10 to 60% of itself, and typically moves a centre by 0.1 eV, or by 0.3 for an early metal's d and 0.7 for a metal's p."}, "notes": ["Our DFT code projects the states on free atoms' orbitals, made orthogonal by Löwdin's method, and our own script averages over energy, so counts and shares are approximate.", "A shell's centre is the mean energy of the middle 80% of its filled states, over all its element's atoms, and its marks are the means around their 10% and 90% points. Its count includes its share of the bonds, so a formally empty shell has one too.", "Energies are from the Fermi level, and states are counted down to −12 eV, or −17 for Ge 4s and Ge 4p. A shell may have gaps between its marks, so its centre is a mean and needn't be a level. Weight in a distant band can pull a mark far out, and the centre too.", "Densities of states are of both spins, and are converged to about 5%, except beside narrow peaks and in dips. Those at the Fermi level are averaged over about 0.1 eV, so beside a steep edge they take in its tail.", "The rest of the states lies in shells that aren't named, such as most elements' outer s, or in no orbital, as between the atoms. Most metals' empty p shells aren't projected on, so their neighbours' counts and shares take in part of that weight."], "values": {"filled_shells": {"Cu 3d": {"electrons_per_atom": 9.7, "centre_eV": -3.44, "lower_mark_eV": -4.8, "upper_mark_eV": -2.3}, "Ge 4s": {"electrons_per_atom": 1.6, "centre_eV": -9.39, "lower_mark_eV": -11.3, "upper_mark_eV": -2.5}, "Ge 4p": {"electrons_per_atom": 3.5, "centre_eV": -4.03, "lower_mark_eV": -6.7, "upper_mark_eV": -0.7}}, "states_at_the_fermi_level_per_eV_per_atom": 0.31, "mean_states_per_eV_per_atom_in_ranges_from_the_fermi_level": {"−1.5 to 0 eV": 0.36, "−0.3 to 0 eV": 0.32, "0 to 0.3 eV": 0.29, "0 to 1.5 eV": 0.24}, "shares_at_the_fermi_level_percent": {"Ge 4p": 49, "Cu 3d": 29, "Ge 4s": 6, "the rest": 16}, "states_at_the_fermi_level_per_eV_per_atom_of_its_element": {"Cu 3d": 0.13, "Ge 4s": 0.063, "Ge 4p": 0.52}}, "structure": {"cell": {"a": 4.067, "c": 19.77}, "sites": [["Cu", "3a", 0, 0, 0], ["Cu", "6c", 0, 0, 0.1268], ["Cu", "6c", 0, 0, 0.3788], ["Ge", "6c", 0, 0, 0.2491]], "relaxed_in": "r²SCAN", "starting_structure": "a calculated one from the Alexandria database"}, "ground_state": {"method": "r²SCAN", "program": "our DFT code", "energy_above_hull_meV_per_atom": 82, "magnetic_order": "none"}, "notes_on_the_results": {"notes": ["Within 1.5 eV of the Fermi level the density of states, per eV and atom and averaged over about 0.1 eV, is highest (0.54) at the lower end of that range. Within 1.5 eV of the Fermi level it is lowest (0.14) at the upper end of that range.", "The remaining notes are on the crystal's structure and ground state.", "Another structure of this formula, one from Alexandria in space group Cmcm, lies 8 meV per atom below the crystal."]}, "run_times": {"this_property": ["Our DFT code, r²SCAN single point with density of states (7 atoms, 10×10×10 k-mesh, 19×19×19 k-mesh for the density of states): 23 s on 16 vCPUs (AMD EPYC)."]}}